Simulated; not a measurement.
{"formula": "Ag3TaBr2Cl6", "space_group": "C2/m", "property": "electric field gradients and quadrupole couplings", "method": {"name": "r²SCAN+rVV10", "program": "dft", "known_error": "In our tests on 74 crystals, 83 quadrupole couplings of various elements lay typically 10% from the measured ones, and within 25% four times in five, though small ones can be far off."}, "notes": ["The gradients are for atoms at rest. Vzz is the tensor's principal value of largest size. A coupling is the size of eQVzz/h, for the isotope's tabulated quadrupole moment Q (Stone, IAEA, INDC(NDS)-0833, 2021). A site's number counts its element's sites in the structure's order.", "Spin–orbit coupling is left out, which can move the gradients at and beside Ta. In our tests it moved some heavy elements' by next to nothing, and Bi's in Bi₂Se₃ by over half.", "The remaining notes are on the crystal's structure and ground state.", "r²SCAN+rVV10 puts Cu's and Ag's filled d levels too high, so such a compound's gap is typically 1 to 2 eV too narrow, and can close."], "caution": "Some of these results are doubtful; see the notes after them.", "structure": {"cell": {"a": 14.534, "b": 7.274, "c": 5.807, "beta": 96.16}, "sites": [["Ag", "2a", 0, 0, 0], ["Ag", "4f", 0.25, 0.25, 0.5], ["Ta", "2d", 0, 0.5, 0.5], ["Br", "4i", 0.1783, 0, 0.2141], ["Cl", "4i", 0.3816, 0, 0.7463], ["Cl", "8j", 0.0791, 0.2683, 0.7289]], "relaxed_in": "r²SCAN+rVV10", "starting_structure": "a calculated one from the Alexandria database"}, "values": {"sites": {"Ag1": {"Vzz_1e21_V_per_m2": -6.09, "asymmetry": 0.06}, "Ag2": {"Vzz_1e21_V_per_m2": -10.0, "asymmetry": 0.45}, "Ta": {"Vzz_1e21_V_per_m2": -5.09, "asymmetry": 0.51, "isotope": "181Ta", "quadrupole_coupling_size_MHz": 390, "highest_NQR_line_MHz": 81.4}, "Br": {"Vzz_1e21_V_per_m2": -19.8, "asymmetry": 0.83, "isotope": "79Br", "quadrupole_coupling_size_MHz": 147, "highest_NQR_line_MHz": 81.7}, "Cl1": {"Vzz_1e21_V_per_m2": 6.41, "asymmetry": 0.29, "Vzz_axis": "towards a neighbouring Ta", "isotope": "35Cl", "quadrupole_coupling_size_MHz": 12.7, "highest_NQR_line_MHz": 6.42}, "Cl2": {"Vzz_1e21_V_per_m2": 7.99, "asymmetry": 0.75, "Vzz_axis": "towards a neighbouring Ta", "isotope": "35Cl", "quadrupole_coupling_size_MHz": 15.8, "highest_NQR_line_MHz": 8.59}}}, "ground_state": {"method": "r²SCAN+rVV10", "program": "dft", "energy_above_hull_meV_per_atom": 36, "magnetic_order": "none"}, "notes_on_the_results": {"notes": ["By Löwdin's projections, Cl1's p orbital along the axis of Vzz holds 1.71 electrons, and the two across it 1.82 each on average; Cl2's p orbital along the axis of Vzz holds 1.70 electrons, and the two across it 1.84 each on average. These counts move charge from anions to cations, so they compare only between sites with like neighbours, and to about 0.03 electron. In our tests an imbalance of under 0.2 electron followed the gradient poorly.", "Where the asymmetry is near 1, Vzz's sign and axis say little."]}, "run_times": {"this_property": ["r²SCAN+rVV10 single point with electric field gradients (12 atoms, 120 k-points): 13 s on 16 vCPUs (Intel Xeon).", "r²SCAN+rVV10 single point (12 atoms, 120 k-points): 16 s on 16 vCPUs (Intel Xeon).", "Together these used 7.7 vCPU-minutes."]}}